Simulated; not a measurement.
{"formula": "Ca2NiIrSn2", "space_group": "Ibam", "property": "orbital make-up of the electronic states", "method": {"name": "r²SCAN, with Löwdin's projections of the states", "program": "our DFT code", "known_error": "In our tests on 61 crystals, our DFT code and VASP agreed within 0.05 eV on a centre and 1 point on a share nine times in ten, but another choice of orbitals often changes a share by 10 to 60% of itself, and typically moves a centre by 0.1 eV, or by 0.3 for an early metal's d and 0.7 for a metal's p."}, "notes": ["Our DFT code projects the states on free atoms' orbitals, made orthogonal by Löwdin's method, and our own script averages over energy, so counts and shares are approximate.", "A shell's centre is the mean energy of the middle 80% of its filled states, over all its element's atoms, and its marks are the means around their 10% and 90% points. Its count includes its share of the bonds, so a formally empty shell has one too.", "Energies are from the Fermi level, and states are counted down to −12 eV, or −17 for Sn 5s and Sn 5p. A shell may have gaps between its marks, so its centre is a mean and needn't be a level. Weight in a distant band can pull a mark far out, and the centre too.", "Densities of states are of both spins, and are converged to about 5%, except beside narrow peaks and in dips. Those at the Fermi level are averaged over about 0.1 eV, so beside a steep edge they take in its tail.", "The rest of the states lies in shells that aren't named, such as most elements' outer s, or in no orbital, as between the atoms. Most metals' empty p shells aren't projected on, so their neighbours' counts and shares take in part of that weight.", "The empty d shell of Ca is projected on for the shares, and not for the counts.", "The d shell of Ca is wide enough to take in part of the neighbours' states, so its weight at the Fermi level can be too high.", "These states are calculated without spin–orbit coupling, which would split Ir 5d and Sn 5p."], "caution": "The crystal's structure or ground state is in some doubt; see the notes after the results.", "values": {"filled_shells": {"Ni 3d": {"electrons_per_atom": 9.0, "centre_eV": -1.85, "lower_mark_eV": -3.0, "upper_mark_eV": -1.0}, "Ir 5d": {"electrons_per_atom": 8.3, "centre_eV": -2.77, "lower_mark_eV": -4.5, "upper_mark_eV": -1.3}, "Sn 5s": {"electrons_per_atom": 1.6, "centre_eV": -7.86, "lower_mark_eV": -9.2, "upper_mark_eV": -3.5}, "Sn 5p": {"electrons_per_atom": 3.4, "centre_eV": -2.81, "lower_mark_eV": -4.7, "upper_mark_eV": -0.5}}, "states_at_the_fermi_level_per_eV_per_atom": 0.62, "mean_states_per_eV_per_atom_in_ranges_from_the_fermi_level": {"−1.5 to 0 eV": 0.64, "−0.3 to 0 eV": 0.59, "0 to 0.3 eV": 0.63, "0 to 1.5 eV": 0.55}, "shares_at_the_fermi_level_percent": {"Sn 5p": 28, "Ca 3d": 24, "Ni 3d": 21, "Ir 5d": 16, "Sn 5s": 1, "the rest": 10}, "states_at_the_fermi_level_per_eV_per_atom_of_its_element": {"Ca 3d": 0.44, "Ni 3d": 0.79, "Ir 5d": 0.58, "Sn 5s": 0.021, "Sn 5p": 0.53}}, "structure": {"cell": {"a": 6.256, "b": 13.973, "c": 6.265}, "sites": [["Ca", "8j", 0.2404, 0.3458, 0], ["Ni", "4a", 0, 0, 0.25], ["Ir", "4b", 0.5, 0, 0.25], ["Sn", "8j", 0.2351, 0.1021, 0]], "relaxed_in": "r²SCAN", "starting_structure": "a calculated one from the Alexandria database"}, "ground_state": {"method": "r²SCAN", "program": "our DFT code", "energy_above_hull_meV_per_atom": 42, "magnetic_order": "ferromagnetic", "kind_of_order_is_decided_in_this_method": false}, "notes_on_the_results": {"notes": ["Within 1.5 eV of the Fermi level the density of states, per eV and atom and averaged over about 0.1 eV, is highest (2.03) at the lower end of that range. Within 1.5 eV of the Fermi level it is lowest (0.28) at −1.00 eV.", "The remaining notes are on the crystal's structure and ground state.", "The magnetic order is undecided, since the lowest states are too close to rank with confidence. DFT often gives a metal weak moments that the real one lacks, so this one's may not be real."]}, "run_times": {"this_property": ["Our DFT code, r²SCAN single point with density of states, 4 runs (12 atoms, 12×12×12 k-mesh for the density of states, spin-polarised): from 99 s (6×6×6 k-mesh) to 3.6 min (10×10×10 k-mesh) on 16 vCPUs, summing to 11 min.", "Of these, the runs added for the analysis of the shells (methods run: r²SCAN) used 94 vCPU-minutes.", "Of these, the runs added for the analysis of the Fermi level (methods run: r²SCAN) used 84 vCPU-minutes.", "A calculation may also rest on runs that weren't added for it."]}}